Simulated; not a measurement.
{"formula": "ZrSe2Cl12", "space_group": "Fdd2", "property": "relaxed structure and formation energy", "method": {"name": "r²SCAN+rVV10", "program": "dft", "known_error": "On crystals of molecules or chains in our tests, it missed measured formation enthalpies by 0.07 eV per atom and volumes by 3% on average. Its competing phases and elements may have used any of our builds. Put on one zero, their energies agreed within 0.13 meV per atom in nine of ten, but about one magnetic run in fifty ended in another state."}, "notes": ["A learned potential took the relaxation's first steps, and DFT finished it. No distortion of lower symmetry was looked for, except any that an order of spins or orbitals brings, so the crystal may be unstable against one.", "The hull is built from a list of measured and predicted phases of these elements, in the same method. Most of those were relaxed by a learned potential and then loosely by DFT, which in a few left the potential's cell as it was.", "In our tests the cohesive energies of 22 transition metals missed by 0.4 eV per atom on average, and a compound carries its elements' errors in proportion.", "The cohesive energy is relative to free atoms, and not to free molecules.", "A label such as Cl1 counts that element's sites, in the structure's order.", "Our list of phases has no other structure of this formula, so none was compared.", "In a crystal of molecules, the gap in r²SCAN+rVV10 was typically 35 to 45% narrower than by G₀W₀ in our tests."], "values": {"formation_energy_eV_per_atom": -1.08, "energy_above_hull_meV_per_atom": 0, "cohesive_energy_eV_per_atom": 2.89, "band_gap_eV": 3.21, "gap_is_direct": false, "least_direct_gap_eV": 3.26, "density_g_per_cm3": 2.83, "volume_Å3_per_atom": 26.39, "magnetic_order": "none", "dimensions_of_bonding": 0, "is_polar": true, "nearest_neighbours_Å": {"Se–Cl": 2.18, "Zr–Cl": 2.47}, "neighbours": {"Zr": "6 Cl (2 at 2.47 and 4 at 2.48 Å) [ZrCl₆ octahedron]", "Se": "6 Cl (3 at 2.18 to 2.19 and 3 at 2.78 to 2.83 Å) [SeCl₃ trigonal pyramid]", "Cl1, Cl2 and Cl3": "1 Se at 2.18 to 2.19 Å", "Cl4, Cl5 and Cl6": "1 Zr at 2.47 to 2.48 Å and 1 Se at 2.78 to 2.83 Å (Zr–Cl–Se 97 to 126°)"}, "lowest_mixture_of_other_formulas": [{"formula": "SeCl4", "space_group": "C2/c", "share_of_atoms": 0.667, "formation_energy_eV_per_atom": -0.523, "structure_is_from": "the Materials Project"}, {"formula": "ZrCl4", "space_group": "P2/c", "share_of_atoms": 0.333, "formation_energy_eV_per_atom": -2.161, "structure_is_from": "the Materials Project"}], "energy_above_that_mixture_meV_per_atom": -11}, "measured": ["Measured at an unlisted temperature: a = 11.657 Å, b = 12.872 Å and c = 21.802 Å (Beck et al., Zeitschrift für anorganische und allgemeine Chemie, 1996; COD 2002776). The relaxed volume is 3.2% smaller. In the measured cell, the relaxed fractional coordinates put every atom within 0.09 Å of its measured place.", "Measured: volume 27.26 Å³/atom (diffraction)."], "structure": {"cell": {"a": 11.595, "b": 12.659, "c": 21.571}, "sites": [["Zr", "8a", 0, 0, 0], ["Se", "16b", 0.0089, 0.2197, 0.5821], ["Cl", "16b", 0.1139, 0.1641, 0.5046], ["Cl", "16b", 0.118, 0.1593, 0.6569], ["Cl", "16b", 0.1187, 0.4065, 0.0801], ["Cl", "16b", 0.1215, 0.1609, 0.9998], ["Cl", "16b", 0.1208, 0.4175, 0.5819], ["Cl", "16b", 0.123, 0.1695, 0.1714]], "relaxed_in": "r²SCAN+rVV10", "before_relaxation": {"source": "a measured one from the Crystallography Open Database", "space_group": "Fdd2", "cell": {"a": 11.657, "b": 12.872, "c": 21.802}, "sites": [["Zr", "8a", 0, 0, 0], ["Se", "16b", 0.0088, 0.219, 0.5806], ["Cl", "16b", 0.1118, 0.1664, 0.5049], ["Cl", "16b", 0.1145, 0.1561, 0.6525], ["Cl", "16b", 0.1183, 0.4009, 0.0771], ["Cl", "16b", 0.1193, 0.1587, 0.9984], ["Cl", "16b", 0.1204, 0.4207, 0.5803], ["Cl", "16b", 0.1236, 0.1724, 0.1724]]}}, "notes_on_the_results": {"notes": ["Through its 6 Cl, Zr shares edges with 2 Se, and corners with 2 Se. Through its 6 Cl, Se shares an edge with 1 Zr, and a corner with 1 Zr.", "The strongest bonds, judged by their lengths, form separate ZrCl₆ and SeCl₃ groups, and the shortest contact between those is Se–Cl at 2.78 Å.", "The formation energy is relative to ω-Zr (lower in r²SCAN+rVV10 than its usual form), trigonal Se and Cl₂ molecules.", "No moments survive from a start with parallel spins.", "The band gap is indirect, from Γ to the zone-boundary point k = (0.5, 0.5, 0.5). The least direct gap lies at Γ. Here k is in the reciprocal axes of the conventional cell."]}, "run_times": {"relaxation_and_ground_state": ["r²SCAN+rVV10 single point (30 atoms, 16 k-points, spin-polarised): 24 s on 16 vCPUs (Intel Xeon).", "r²SCAN+rVV10 relaxation, 2 runs (30 atoms): 13 s (63 k-points, 2 steps) and 42 s (16 k-points, 8 steps) on 16 vCPUs.", "r²SCAN+rVV10 single point with band energies, 3 runs (30 atoms, 16 k-points): from 11 s (bands at 15 k-points) to 35 s (bands at 34 k-points) on 16 vCPUs, summing to 63 s.", "Together these used 38 vCPU-minutes."]}}